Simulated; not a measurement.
{"formula": "LuCuO3", "space_group": "Pnma", "property": "effective masses", "method": {"name": "r²SCAN without spin–orbit coupling or phonons, as the bare bands' conductivity masses, averaged over each edge's carriers at 300 K", "program": "The DFT code and BoltzTraP2 26.3.1"}, "notes": ["A carrier's mass is the harmonic mean over directions.", "The distance to the next band is the least at one k-point, among the states within 0.1 eV of the edge.", "r²SCAN puts lutetium's filled 4f level too high, so it may form the valence top here or mix into it, where a real crystal's doesn't.", "Coordinates of k are in the reciprocal axes of the conventional cell."], "caution": "Some of these results are doubtful; see the notes after them.", "structure": {"cell": {"a": 6.124, "b": 6.878, "c": 5.133}, "sites": [["Lu", "4c", 0.1036, 0.25, 0.4763], ["Cu", "4a", 0, 0, 0], ["O", "4c", 0.4499, 0.25, 0.6274], ["O", "8d", 0.1544, 0.5522, 0.7026]], "relaxed_in": "r²SCAN", "starting_structure": "a calculated one from the Open Quantum Materials Database"}, "values": {"electron_mass_mₑ": 1.4, "electron_masses_by_direction_mₑ": {"along b": 0.96, "along c": 1.4, "along a": 3.1}, "electron_density_of_states_mass_mₑ": 2.4, "effective_density_of_conduction_states_at_300_K_per_cm3": 9.1e+19, "conduction_bottom_at": "near k = (0, 0, 0.38)", "distance_to_the_next_conduction_band_eV": 0.04, "hole_mass_mₑ": 3.5, "hole_masses_by_direction_mₑ": {"along b": 2.6, "along c": 3.6, "along a": 5.2}, "hole_density_of_states_mass_mₑ": 6.5, "effective_density_of_valence_states_at_300_K_per_cm3": 4.2e+20, "valence_top_at": "zone-boundary point k = (0.5, 0, 0.5)", "distance_to_the_next_valence_band_eV": 0.0}, "ground_state": {"method": "r²SCAN", "program": "dft", "energy_above_hull_meV_per_atom": 47, "magnetic_order": "none"}, "notes_on_the_results": {"notes": ["Two bands meet at the valence top.", "HSE06 puts the valence top at Γ, so the holes' masses may differ from these.", "The gap of these bands, 0.43 eV, is well under HSE06's with spin–orbit coupling, 1.70, but HSE06 can overstate the gaps of such compounds, so either may be the nearer.", "The remaining notes are on the crystal's structure and ground state.", "Learned potentials relaxed some other structures of this formula and put them higher, and DFT didn't calculate them, so one may still be lower.", "In r²SCAN, a gap as narrow as this crystal's is often half the real one, or less."], "on_the_method": {"known_error": "We have no test on bands as narrow as its holes', whose masses depend strongly on the functional, and whose real carriers often hop as small polarons."}}, "run_times": {"this_property": ["r²SCAN single point with band energies, 6 runs (20 atoms, 120 k-points): from 10 s (bands at 54 k-points) to 30 s (bands at 320 k-points) on 16 vCPUs (AMD EPYC), summing to 2.1 min.", "r²SCAN single point with band energies (20 atoms, 120 k-points, bands at 2 k-points): 23 s on 4 vCPUs (AMD EPYC).", "BoltzTraP2, band interpolation and Boltzmann transport (20 atoms, 10 bands, 635 irreducible k-points): 22 s on 4 vCPUs (AMD EPYC).", "Together these used 36 vCPU-minutes."]}}